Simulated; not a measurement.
{"formula": "Sr2MgCu3Ge4", "space_group": "P-4m2", "property": "electric field gradients and quadrupole couplings", "method": {"name": "r²SCAN", "program": "dft", "known_error": "In our tests on 74 crystals, 83 quadrupole couplings of various elements lay typically 10% from the measured ones, and within 25% four times in five, though small ones can be far off."}, "notes": ["The gradients are for atoms at rest. Vzz is the tensor's principal value of largest size. A coupling is the size of eQVzz/h, for the isotope's tabulated quadrupole moment Q (Stone, IAEA, INDC(NDS)-0833, 2021). A site's number counts its element's sites in the structure's order."], "caution": "Some of these results are doubtful; see the notes after them.", "structure": {"cell": {"a": 4.28, "c": 10.641}, "sites": [["Sr", "2g", 0, 0.5, 0.2584], ["Mg", "1a", 0, 0, 0], ["Cu", "1b", 0.5, 0.5, 0], ["Cu", "2g", 0, 0.5, 0.6239], ["Ge", "1c", 0.5, 0.5, 0.5], ["Ge", "1d", 0, 0, 0.5], ["Ge", "2g", 0, 0.5, 0.8556]], "relaxed_in": "r²SCAN", "starting_structure": "a calculated one from the Alexandria database"}, "values": {"sites": {"Sr": {"Vzz_1e21_V_per_m2": 3.38, "asymmetry": 0.01, "isotope": "87Sr", "quadrupole_coupling_size_MHz": 25.0, "highest_NQR_line_MHz": 4.16}, "Mg": {"Vzz_1e21_V_per_m2": -0.47, "asymmetry": 0.0, "isotope": "25Mg", "quadrupole_coupling_size_MHz": 2.28, "highest_NQR_line_MHz": 0.683}, "Cu1": {"Vzz_1e21_V_per_m2": -0.12, "asymmetry": 0.0, "Vzz_axis": "along c", "isotope": "63Cu", "quadrupole_coupling_size_MHz": 0.625, "highest_NQR_line_MHz": 0.313}, "Cu2": {"Vzz_1e21_V_per_m2": -1.73, "asymmetry": 0.11, "Vzz_axis": "along c (towards a neighbouring Ge)", "isotope": "63Cu", "quadrupole_coupling_size_MHz": 9.2, "highest_NQR_line_MHz": 4.61}, "Ge1": {"Vzz_1e21_V_per_m2": -11.0, "asymmetry": 0.0, "isotope": "73Ge", "quadrupole_coupling_size_MHz": 51.9, "highest_NQR_line_MHz": 8.65}, "Ge2": {"Vzz_1e21_V_per_m2": -11.8, "asymmetry": 0.0, "isotope": "73Ge", "quadrupole_coupling_size_MHz": 56.0, "highest_NQR_line_MHz": 9.33}, "Ge3": {"Vzz_1e21_V_per_m2": -5.01, "asymmetry": 0.71, "isotope": "73Ge", "quadrupole_coupling_size_MHz": 23.7, "highest_NQR_line_MHz": 3.79}}}, "ground_state": {"method": "r²SCAN", "program": "dft", "energy_above_hull_meV_per_atom": 60, "magnetic_order": "none"}, "notes_on_the_results": {"notes": ["At Cu1, a coarser mesh of k-points changes the gradient by 26%.", "By Löwdin's projections, Cu1's d orbitals hold 9.73 electrons, and dxy + dx²−y² − (dxz + dyz)/2 − dz² is +0.02, with z along the axis of Vzz; Cu2's d orbitals hold 9.68 electrons, and dxy + dx²−y² − (dxz + dyz)/2 − dz² is −0.01, with z along the axis of Vzz. These counts move charge from anions to cations, so they compare only between sites with like neighbours, and to about 0.03 electron. A positive imbalance makes Vzz more positive, but uneven p orbitals, which aren't counted, often outweigh it.", "At Sr, Mg, Ge1, Ge2 and Ge3, a coarser mesh of k-points may change the gradient by up to a quarter, or by 0.04 × 10²¹ V/m² where it is small."]}, "run_times": {"this_property": ["r²SCAN single point with electric field gradients (10 atoms, 1,960 k-points): 33 s on 16 vCPUs (AMD EPYC).", "r²SCAN single point with electric field gradients (10 atoms, 968 k-points): 68 s on 4 vCPUs (AMD EPYC).", "r²SCAN single point (10 atoms, 432 k-points): 50 s on 4 vCPUs (AMD EPYC).", "Together these used 17 vCPU-minutes."]}}